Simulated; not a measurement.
{"formula": "Ni2NbAl", "space_group": "Fm-3m", "property": "relaxed structure and ground state", "method": {"name": "r²SCAN", "program": "dft", "in_general": "The crystal is relaxed with density functional theory in a plane-wave PAW code, using r²SCAN, a meta-GGA functional, with spin. DFT starts from a learned potential's guess (PET-MAD or PET-OMat) where that lies near the starting structure, and from the starting structure too where the guess goes far. A few collinear magnetic orders are tried wherever a moment survives, and the relaxation keeps the starting symmetry unless such an order lowers it. All this is at 0 K, for perfectly ordered crystals, without zero-point energy, spin–orbit coupling, a Hubbard U or long-range dispersion forces."}, "values": {"volume_Å3_per_atom": 13.15, "density_g_per_cm3": 7.49, "formation_energy_eV_per_atom": -0.451, "cohesive_energy_eV_per_atom": 5.28, "band_gap_eV": 0.0, "magnetic_order": "none"}, "structure": {"cell": {"a": 5.948}, "sites": [["Ni", "8c", 0.25, 0.25, 0.25], ["Nb", "4a", 0, 0, 0], ["Al", "4b", 0.5, 0.5, 0.5]], "relaxed_in": "r²SCAN", "starting_structure": "a calculated one from the Materials Project", "before_relaxation": {"space_group": "Fm-3m", "cell": {"a": 5.961}, "sites": [["Ni", "8c", 0.25, 0.25, 0.25], ["Nb", "4a", 0, 0, 0], ["Al", "4b", 0.5, 0.5, 0.5]]}}, "notes_on_the_results": {"notes": ["Relaxed Ni₂NbAl: space group Fm-3m, 4 atoms in the primitive cell, 13.15 Å³ per atom, 7.49 g/cm³", "Neighbours: Ni has 4 Nb at 2.58 Å, 4 Al at 2.58 Å and 6 Ni at 2.97 Å. Nb has 8 Ni at 2.58 Å and 6 Al at 2.97 Å. Al has 8 Ni at 2.58 Å and 6 Nb at 2.97 Å.", "Formation energy: −0.451 eV per atom, from ferromagnetic fcc Ni (space group Fm-3m), bcc Nb (space group Im-3m) and fcc Al (space group Fm-3m).", "Cohesive energy: 5.28 eV per atom, from free atoms. The elements' own are Ni 4.65, Nb 6.43, Al 3.59. The calculated values leave out spin–orbit coupling, which lowers the cohesive energy of this crystal by 0.06 eV per atom, to 5.22. That estimate has only the changes in the elements' own cohesive energies.", "Magnetism: no moments. No lower state came from starting with parallel or opposed spins.", "Band gap (r²SCAN): none, so it is a metal. The density of states at the Fermi level, averaged over about 0.1 eV, is 0.54 per eV per atom."]}, "run_times": {"this_calculation": ["r²SCAN single point, 16 runs: from 2 s (4 atoms, 9×9×9 k-mesh, light settings) to 15 s (8 atoms, 432 k-points, spin-polarised, light settings) on 4 vCPUs (AMD EPYC), summing to 89 s.", "r²SCAN relaxation, 2 runs (4 atoms): 4 s (9×9×9 k-mesh, 4 steps) and 7 s (16×16×16 k-mesh, 5 steps) on 4 vCPUs (AMD EPYC).", "r²SCAN single point with band energies (4 atoms, 1,024 k-points, bands at 145 k-points): 3 s on 4 vCPUs (AMD EPYC).", "Together these used 6.9 vCPU-minutes."]}}